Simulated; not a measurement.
{"formula": "K3(SeO4)F", "space_group": "I4/mcm", "property": "point defect", "of": {"defect": "interstitial H"}, "method": {"name": "DD-RSH-CAM supercell at one k-point, with the atoms held where r²SCAN left them after a search in PBEsol, and corrected for its size", "program": "VASP 6.6.1, with our DFT code for the band gap and the permittivities, and pydefect 0.10.1 for the correction", "known_error": "Hydrogen's levels were 0.13 eV from measured ones on average in eight semiconductors, though in wide gaps it came out deep where a shallow state is also seen."}, "notes": ["Charges from +1 to −1 were calculated, in a supercell of 72 atoms whose images lie 10.3 Å apart. There, at one mean-value k-point, away from Γ, VASP relaxed eleven defect structures with PBEsol, and then, with r²SCAN, the best at each charge that the defect held. A relaxation stops, often at its first step in the second functional, once it is predicted to gain under 4 meV more in the first or 8 meV in the second, and that gain is counted. One that runs out of steps may have up to 50 meV left. The size correction (after Kumagai and Oba) uses a static permittivity of 6.5 to 8.8 by axis.", "VASP then ran DD-RSH-CAM on four of the defect's structures and on the perfect cell, with the atoms held. Those are the states that were stable in r²SCAN or might become so, and the hybrid hasn't tested any other charge. The valence-band top is the perfect cell's highest level, moved by r²SCAN's step from its k-point to the true top, and the gap of 9.6 eV is DD-RSH-CAM's by our DFT code. DD-RSH-CAM's share of exact exchange falls from 100% at short range to 43% at long range, which is the inverse of the crystal's electronic permittivity, and is half way between at 0.3 Å.", "Only its likeliest places were calculated, so a lower one may have been missed. Only the nearest neighbours are listed, so longer bonds may be left out.", "In our tests on nine oxides of Zn, Cd or main-group metals, DD-RSH-CAM's gap was always wider than the measured one, by 0.7 eV on average. So this gap may be too wide, and levels may lie nearer one edge or both than is given.", "The remaining notes are on the crystal's structure and ground state.", "The gap in r²SCAN is typically 20 to 30% too narrow, by our tests."], "caution": "Some of these results are doubtful; see the notes after them.", "values": {"host_band_gap_eV": 9.6, "stable_charges": [1, -1], "transition_levels": [{"charges": "+1/-1", "above_valence_band_eV": 6.31, "below_conduction_band_eV": 3.29}]}, "structure": {"cell": {"a": 7.282, "c": 11.429}, "sites": [["K", "4a", 0, 0, 0.25], ["K", "8h", 0.1875, 0.6875, 0], ["Se", "4b", 0, 0.5, 0.25], ["O", "16l", 0.1286, 0.6286, 0.3356], ["F", "4c", 0, 0, 0]], "relaxed_in": "r²SCAN", "starting_structure": "a calculated one from the Materials Project"}, "ground_state": {"method": "r²SCAN", "program": "our DFT code", "energy_above_hull_meV_per_atom": 0, "magnetic_order": "none"}, "notes_on_the_results": {"notes": ["As the Fermi level rises through the gap, the defect's charge goes from +1 to −1. (+1/−1) lies 6.31 eV above the valence-band top and 3.29 eV below the conduction-band bottom. It takes more than one electron at once (negative U), and there the charge 0 lies 0.39 eV higher.", "Counting from the valence-band top, the study from r²SCAN's energies, in HSE06's gap of 6.2 eV, has (+1/−1) at 3.75 eV. That puts (+1/−1) 2.46 eV below HSE06's conduction-band bottom.", "At a charge of +1, it has 1 F at 1.11 Å and 1 O at 1.26 Å, and one F atom has moved 0.9 Å towards it. At a charge of −1, it has 1 O at 0.99 Å, and one O atom has moved 1.0 Å towards it.", "At a charge of −1, DD-RSH-CAM leaves a force of 2.5 eV/Å, net of any in the perfect cell, on an atom, so that state might gain up to some tenths of an eV by relaxing.", "In r²SCAN the lowest state at a charge of −1 came from the proton's own structure, and lies 1.88 eV below the best from the other starting structures."]}, "run_times": {"this_property": ["Our DFT code, r²SCAN DFPT permittivity and Born charges with their ground state (18 atoms, 32 k-points, further k-points of its own for the field's response): 10 s on 16 vCPUs (AMD EPYC).", "Our DFT code, RPA@r²SCAN dielectric matrix at one q-point with its ground state (18 atoms, 4 k-points, 1,264 empty bands, 150 eV screening cutoff): 1.7 min on 16 vCPUs (Intel Xeon).", "Our DFT code, DD-RSH-CAM single point (18 atoms, 16 k-points): 24 s on 16 vCPUs (Intel Xeon).", "Our DFT code, r²SCAN single point (18 atoms, 32 k-points): 11 s on 4 vCPUs (Intel Xeon).", "Our DFT code, HSE06 single point (18 atoms, 16 k-points): 21 s on 16 vCPUs (Intel Xeon).", "Our DFT code, r²SCAN single point with band energies (18 atoms, 75 k-points, bands at 4 k-points): 14 s on 4 vCPUs (Intel Xeon).", "Our DFT code, r²SCAN DFPT Γ-point phonons, permittivity and Born charges with their ground state (18 atoms, 32 k-points, further k-points of its own for the field's response): 17 s on 16 vCPUs (AMD EPYC).", "pydefect, finite-size charge corrections, 15 runs: 2 to 4 s each on 4 vCPUs, summing to 42 s.", "Its runs, timed or not, include those on the perfect crystal, and the semilocal search for the defect's structures."]}}